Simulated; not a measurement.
{"formula": "C20H10F2N2O2", "space_group": "P-1", "property": "refractive index and optical absorption", "method": {"name": "r²SCAN+rVV10 by independent particles, moved to HSE06's gap, without excitons, local fields, phonons or spin–orbit coupling", "program": "dft", "known_error": "In our tests on three crystals of molecules or rare-gas atoms the refractive index was 6 to 9% too high, partly because their relaxed cells are denser than the measured ones."}, "notes": ["Local fields, which are strong in a molecule or a molecular ion, would lower the index most along its bonds, and can halve the birefringence, though they hardly changed a carbonate's.", "The onsets rest on HSE06's gap, which is too narrow in such crystals, and leave out excitons, which lower a real edge and so take back much of that error, or reverse it. In our two tests, that gap lay 0.3 and 0.4 eV above the measured edge of absorption.", "Coordinates of k are in the reciprocal axes of the conventional cell.", "The remaining notes are on the crystal's structure and ground state.", "In a crystal of molecules, the gap in r²SCAN+rVV10 was typically 35 to 45% narrower than by G₀W₀ in our tests."], "values": {"refractive_index_at_long_wavelengths": 1.83, "electronic_permittivity": 3.37, "refractive_index_at_589_nm": 1.9, "refractive_index_at_589_nm_by_polarisation": {"at 52° from a": 1.62, "at 40° from a": 1.8, "at 31° from c": 2.23}, "birefringence_at_long_wavelengths": 0.52, "birefringence_at_589_nm": 0.603, "abbe_number": 16, "onset_of_direct_absorption_at_1_per_μm_eV": 3.82, "onset_above_band_gap_eV": 0.07, "onset_of_direct_absorption_at_10_per_μm_eV": 3.84, "direct_absorption_at_589_nm_per_μm": 0, "efficiency_of_an_ideal_solar_cell_0.5_μm_thick_by_direct_absorption_percent": 0.2}, "structure": {"cell": {"a": 6.849, "b": 7.443, "c": 8.296, "alpha": 108.5, "beta": 93.32, "gamma": 111.17}, "sites": [["C", "2i", 0.0596, 0.1546, 0.4293], ["C", "2i", 0.1539, 0.9564, 0.5742], ["C", "2i", 0.2147, 0.1098, 0.5039], ["C", "2i", 0.2203, 0.8485, 0.0526], ["C", "2i", 0.2322, 0.9234, 0.9203], ["C", "2i", 0.2595, 0.5975, 0.1671], ["C", "2i", 0.262, 0.6718, 0.029], ["C", "2i", 0.2844, 0.8288, 0.7645], ["C", "2i", 0.3116, 0.5728, 0.873], ["C", "2i", 0.3233, 0.6523, 0.7423], ["H", "2i", 0.106, 0.2756, 0.3756], ["H", "2i", 0.1834, 0.9278, 0.1728], ["H", "2i", 0.3405, 0.4346, 0.8548], ["H", "2i", 0.3829, 0.1936, 0.5095], ["H", "2i", 0.3623, 0.5795, 0.6207], ["O", "2i", 0.316, 0.9148, 0.6409], ["N", "2i", 0.263, 0.5391, 0.2805], ["F", "2i", 0.2003, 0.0967, 0.9431]], "relaxed_in": "r²SCAN+rVV10", "starting_structure": "a measured one from the Crystallography Open Database"}, "ground_state": {"method": "r²SCAN+rVV10", "program": "dft", "energy_above_hull_meV_per_atom": 369, "magnetic_order": "none"}, "notes_on_the_results": {"notes": ["Every transition is moved up by 0.80 eV, which makes the least direct gap 3.82 eV, as in HSE06. The band gap in HSE06 is 3.75 eV, and without phonons nothing is absorbed between the two.", "The transition across r²SCAN+rVV10's least direct gap, at a point near k = (0.02, 0.39, −0.29), is weak: its Kane energy 2|p|²/m is 0.47 eV, as a mean over polarisations. The first transition at that point whose mean Kane energy is 1 eV or more lies 0.96 eV higher. But absorption is strong just above that gap, so the transition across the least direct gap doesn't describe the edge.", "Some polarisation reaches 1 per μm at 3.82 eV, and at 4.67 eV all of them do, a spread of 0.85 eV. The first polarisation lies at 33° from c and the last at 14° from a, 71° apart. In between, the strongest absorption falls back to 0.01 per μm, at 4.33 eV.", "Up to 11 eV, the mean ε₂, smoothed by 0.1 eV, has 5 peaks, of which the lowest in energy and the most prominent are 2.3 at 4.0 eV, 4.9 at 5.0 eV, 5.2 at 5.6 eV and 3.3 at 9.2 eV.", "The remaining notes are on the crystal's structure and ground state.", "Its volume ends 7% smaller than in the measured structure from which it began. The calculation leaves out thermal and zero-point expansion."]}, "run_times": {"this_property": ["HSE06 single point with band energies (36 atoms, 36 k-points, bands at 10 k-points): 18 s on 32 vCPUs (AMD EPYC).", "r²SCAN+rVV10 single point with independent-particle optics (36 atoms, 48 k-points, 152 bands, k·p interpolation between the k-points): 28 s on 16 vCPUs (AMD EPYC).", "r²SCAN+rVV10 single point with independent-particle optics (36 atoms, 48 k-points, 1 k-point for the optics, 51 empty bands): 18 s on 16 vCPUs (AMD EPYC).", "Together these used 22 vCPU-minutes."]}}